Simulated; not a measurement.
{"title": "Be dissolved in Rh", "series": ["Be in elemental metals, on the host's site", "Guests in Rh, on the host's site"], "method": "Plane-wave PAW DFT in our DFT code, in a neutral periodic cell of the ideal crystal, of fixed size, at 0 K, with no zero-point energy or spin–orbit coupling. The learned potential PET-OMat-S 1.0 proposed starting structures, and gives none of the values. r²SCAN relaxed them with quicker settings: a 2×2×2 k-mesh, a smearing of 0.2 eV, coarser grids, larger cores for a host's late metals, and plane waves that fade out around 390 eV. r²SCAN's energies are single points at those structures, on a 6×6×6 mesh (interpolated from a coarser one) with that cutoff at 450 eV and a search for lower electronic and magnetic states, and are extrapolated from a smearing of 0.1 eV to none. PBEsol, RPBE and optB86b-vdW gave single points on the coarse mesh, with spin only where r²SCAN has moments and with those structures stretched to each one's own lattice, and take r²SCAN's correction for the mesh.", "definitions": "A solution energy is that of putting one guest atom in the crystal, and is positive where that costs energy. The guest comes from hexagonal close-packed Be. A removed host atom joins the host. A relaxation volume is by how much the defect would swell a free crystal, from the cell's pressure. The strain energy is roughly what that swelling would take off the solution energy, and hasn't been taken off. A route's highest saddle includes the making of any vacancy, and so is its activation energy in equilibrium, along its easiest direction. Routes and sites that aren't listed aren't compared, and may be lower.", "known_errors": "These solution energies haven't been checked against measurements. In metals, solutes' activation energies by vacancies were on average 6% off the measured ones, and their differences 74%. That misses our mark for the differences. In tests, a final mesh 1.6 times as dense moved 9 solution energies by 0.03 eV on average (0.9% of their size, and 0.06 eV at most). Cells of twice the size moved 15 solution energies by 0.05 eV on average (1.4% of their size, and 0.19 eV at most). VASP in our DFT code's place moved 9 solution energies by 0.01 eV on average (0.3% of their size, and 0.03 eV at most).", "host": {"name": "Rh", "structure": "face-centred cubic", "space_group": "Fm-3m (225)", "r²SCAN lattice constants, Å": [3.801, 3.801, 3.801], "r²SCAN bulk modulus, GPa": 280, "supercell": "108 sites, at least 11.4 Å from their images"}, "sites": {"on the Rh site": {"solution energy, eV": {"r²SCAN": -0.4, "PBEsol": -0.32, "RPBE": -0.39, "optB86b-vdW": -0.31}, "agreement": "r²SCAN, PBEsol, RPBE and optB86b-vdW put it from -0.40 to -0.31 eV, a spread of 23% of r²SCAN's value.", "in r²SCAN": {"guest's nearest atoms' distances, Å": {"Rh": [2.64, 2.64, 2.64, 2.64, 2.65, 2.65, 2.65, 2.65, 2.65, 2.65, 2.65, 2.65]}, "guest's Bader charge, e": 1.5, "guest's Bader volume, Å³": 2.9, "guest's moment, μB": 0.0, "relaxation volume, Å³": -3.7, "those distances in the perfect crystal, Å": {"Rh": [2.69, 2.69, 2.69, 2.69, 2.69, 2.69, 2.69, 2.69, 2.69, 2.69, 2.69, 2.69]}, "guest's distance from the site, Å": 0.01, "largest move of a host atom, Å": 0.04, "strain energy of the fixed cell, eV": 0.01, "atoms around the guest (x y z from it, Å)": "Rh -1.87 0.00 1.87; Rh 0.00 -1.87 1.87; Rh 0.00 1.87 1.87; Rh -1.87 -1.87 -0.01; Rh 1.87 0.00 1.87; Rh 1.87 -1.87 -0.01; Rh -1.87 1.87 -0.01; Rh -1.87 0.00 -1.88; Rh 0.00 -1.87 -1.88; Rh 1.87 1.88 -0.01; Rh 1.87 0.00 -1.88; Rh 0.00 1.87 -1.88"}}}, "compared": {"each route's highest saddle over the guest on its lowest site, eV": {"by vacancies": {"r²SCAN": 3.03, "PBEsol": 3.51, "RPBE": 2.8, "optB86b-vdW": 3.21}}}, "run_times": ["r²SCAN relaxation of the perfect supercell, in our DFT code (108 atoms): 53 s on 16 vCPUs (AMD EPYC).", "r²SCAN single points at the full cutoff, on the fine mesh with a search for lower electronic states, and on the coarse mesh, in our DFT code (108 atoms): 690 s on 16 vCPUs (AMD EPYC).", "single points in PBEsol, RPBE, optB86b-vdW, in our DFT code (108 atoms): 174 s on 8 vCPUs (AMD EPYC).", "relaxations of a reference crystal or molecule in each functional, in our DFT code, 4 runs (1 to 2 atoms): 6 to 18 s each on 8 vCPUs (AMD EPYC, Intel Xeon).", "a search for single sites' forms with the learned potential PET-OMat-S 1.0, which only proposes structures (108 atoms): 46 s on 4 vCPUs (AMD EPYC).", "r²SCAN relaxations of one site, in our DFT code (108 atoms): 82 s on 8 vCPUs (Intel Xeon 6975P-C).", "r²SCAN single points at the full cutoff, on the fine mesh with a search for lower electronic states, and on the coarse mesh, in our DFT code (108 atoms): 41 s on one H100.", "single points in PBEsol, RPBE, optB86b-vdW, in our DFT code (108 atoms): 18 s on one H100."]}